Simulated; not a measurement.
{"formula": "AmHf(BO3)2", "space_group": "R-3c", "property": "effective masses", "method": {"name": "r²SCAN without spin–orbit coupling or phonons, as the bare bands' conductivity masses, averaged over each edge's carriers at 300 K", "program": "The DFT code and BoltzTraP2 26.3.1"}, "notes": ["A carrier's mass is the harmonic mean over directions.", "The distance to the next band is the least at one k-point, among the states within 0.1 eV of the edge.", "A density-of-states mass is that of one band with both spins which would hold as many carriers.", "The moments are held in their order, which a real crystal may have lost at 300 K. Another order, even of nearly the same energy, can halve or double a heavy mass.", "Values are capped at 50 mₑ. A heavier mass is only rough, and the interpolation's noise can make it far too light.", "In reality an actinide's 5f bands are much changed by spin–orbit coupling and by correlation, which are left out, so the figures for any edge that is made of them are only a rough guide.", "Coordinates of k are in the reciprocal axes of the conventional cell.", "The remaining notes are on the crystal's structure and ground state.", "Nearly all the compounds of Am from which the hull is built are copies of like elements' compounds, so a missing competing phase is likelier than usual.", "A partly filled 5f shell has several states in r²SCAN, and a calculation can end in one that is up to 0.1 eV per atom above the lowest, with another gap and another ranking of the magnetic orders. In our tests against measurement, r²SCAN bound trivalent americium too weakly, by about 0.8 eV for each Am atom, and tetravalent by 0.4. So it can make americium divalent where it really isn't.", "The ground state's moments on americium are the spins alone, without the orbital moments that spin–orbit coupling brings. In trivalent americium, the usual kind, the orbital moment cancels the spin, so americium may really have no moment.", "r²SCAN puts the filled 5f levels of americium too high and the empty ones too low, so the real gap may be much wider than r²SCAN's, as it was by 1.5 to 2 eV in our tests of three dioxides.", "With spin–orbit coupling a gap in r²SCAN is usually too narrow, so it needn't be nearer the real one than the gap without.", "r²SCAN can choose the wrong magnetic order, or give one to a crystal that really has none."], "caution": "Some of these results are doubtful; see the notes after them.", "values": {"electron_mass_mₑ": 0.57, "electron_masses_by_direction_mₑ": {"in the ab plane": 0.61, "along c": 0.51}, "electron_density_of_states_mass_mₑ": 0.35, "effective_density_of_conduction_states_at_300_K_per_cm3": 5.3e+18, "conduction_bottom_at": "Γ", "distance_to_the_next_conduction_band_of_its_spin_eV": 0.27, "distance_to_the_conduction_bottom_of_the_other_spin_eV": 0.22, "hole_mass_mₑ": "over 50", "hole_masses_by_direction_mₑ": {"in the ab plane": "over 50", "along c": "over 50"}, "hole_density_of_states_mass_mₑ": 45, "effective_density_of_valence_states_at_300_K_per_cm3": 7.6e+21, "valence_top_at": "near k = (0.33, 0, 0.83)", "distance_to_the_next_valence_band_of_its_spin_eV": 0.0, "distance_to_the_valence_top_of_the_other_spin_eV": "over 3"}, "structure": {"cell": {"a": 5.036, "c": 33.281}, "sites": [["Am", "6a", 0, 0, 0.25], ["Hf", "6b", 0, 0, 0], ["B", "12c", 0, 0, 0.1303], ["O", "36f", 0.0366, 0.4265, 0.2964]], "relaxed_in": "r²SCAN", "starting_structure": "a guess, made by putting other elements into another crystal's structure, with its cell estimated from like compounds, by learned potentials and a fit to DFT's volumes"}, "ground_state": {"method": "r²SCAN", "program": "dft", "energy_above_hull_meV_per_atom": 18, "magnetic_order": "ferromagnetic", "kind_of_order_is_decided_in_this_method": false}, "notes_on_the_results": {"notes": ["Spin–orbit coupling, which is left out, takes much of r²SCAN's gap, so the real masses may be far from these, and even several times lighter.", "Holes, whose edge lies at a point near k = (0.33, 0, 0.83): 130 mₑ in the ab plane and 71 along c, with a harmonic mean of 100. Their density-of-states mass, that of one band with both spins which would hold as many carriers as all their valleys do, is 45.0 mₑ. At the edge's own wavevector, the next band of its spin lies 0.02 eV lower. Among the states within 0.1 eV of the edge, that vertical distance falls to zero. The other spin's edge lies about 4.51 eV lower.", "The gap of these bands, 1.12 eV, is well under HSE06's, 2.42, so their edges may be other states than the real ones, or have other shapes.", "The interpolation failed our checks on a uniform k-mesh of 256 points, so these masses are from one of 722, with any finer points near the band edges.", "A check of the slopes at some points suggests that the interpolation makes the holes about 11% too heavy.", "The remaining notes are on the crystal's structure and ground state.", "The magnetic order is undecided, since the lowest states are too close to rank with confidence.", "The gap depends on the order: in r²SCAN and on the same k-points, another state, with opposed spins and no net moment, has a gap that is 0.09 eV wider."], "on_the_method": {"known_error": "We have no test on magnets or on bands as narrow as its holes', whose masses depend strongly on the functional, and whose real carriers often hop as small polarons."}}, "run_times": {"this_property": ["r²SCAN single point with band energies, 12 runs (20 atoms, 200 k-points, spin-polarised): from 19 s (bands at 1 k-point) to 2.0 min (bands at 348 k-points) on 16 vCPUs, summing to 11 min.", "BoltzTraP2, band interpolation and Boltzmann transport, 2 runs (20 atoms, 18 bands): 10 s (103 irreducible k-points) and 14 s (516 irreducible k-points) on 4 vCPUs (Intel Xeon).", "Together these used 3.0 vCPU-hours."]}}